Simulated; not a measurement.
{"material": "P6₃/mmc AuSn(10-10) on P6/mmm AlB₂(10-11)", "family": "joints between two conductors", "design": {"substrate": "AlB2", "film": "AuSn", "fit": 1}, "method": "One abrupt interface between two stoichiometric slabs in vacuum, at 0 K, with the film strained to the substrate. Indices are on the axes of each space group's standard setting. Each crystal was relaxed beforehand in r²SCAN+rVV10 in VASP. The learned potential PET-MAD ranked its faces and endings, and with D3 chose the arrangement, and but for magnetic metals and some other magnets set the film's thinning and inner displacements and each slab's far face, which DFT holds as they are. r²SCAN+rVV10 in our DFT code (PAW, 480 eV, dipole correction) relaxed up to 6 Å on each side of the interface, and the same atoms of each slab alone, for up to three pairs of endings. The values are those of the pair with the highest work of separation less the cost of its two cuts, which is the potential's less what the bare slabs gain in DFT.", "check_against_measurements": {"summary": "The works were compared with published values for 30 pairs. The 6 pairs of solid elements, whose values rest on estimated surface energies, were 0.27 J/m² off (root mean square), but the 24 of a metal on a carbide, nitride or boride, mostly measured as liquid drops and then raised by 28% (the median by which the solid metals' calculated surface energies exceed their liquids' measured surface tensions), were 1.3 J/m² too high on average, and their differences hardly beat predicting none (1.15 against 1.26 J/m²). The work functions of 41 faces, nearly all of elements, were 0.31 eV off, and 0.11 eV too low on average. Works between other compounds, and the distance, are unchecked. About a fifth of the library was added after this comparison: most of its magnets, ordered alloys and semimetals, every crystal of over 24 atoms, and those with Pr, Nd or a noble gas.", "properties": {"work of separation": {"bar": "missed, with an error in a change of 1.18 J/m², against a bar of 0.45 and 1.44 for predicting no change", "least_change_taken_as_resolved": "1.45 J/m²"}, "contact potential": {"bar": "missed, with an error in a change of 0.41 eV, against a bar of 0.30 and 0.82 for predicting no change", "least_change_taken_as_resolved": "0.45 eV"}}}, "warnings": ["Nothing tests how far the two crystals would react in time, or whether this interface could be grown. Other faces, endings or oxygen contents can give very different values."], "caution": "Some of these results are doubtful; see the notes after them.", "substrate": {"formula": "AlB2", "space_group": "P6/mmm", "lattice_lengths_A": [2.988, 2.988, 3.265], "face": "(10-11)", "cells_in_the_ending": 1, "outer_planes_before_relaxing": "B, Al at 0.3 Å, B at 0.7 Å, B at 2.0 Å", "on_the_relaxed_bare_face": "each element's outermost atom lies at a depth of 0.0 Å for Al and 0.0 Å for B", "bare_work_function_eV": 4.44}, "film": {"formula": "AuSn", "space_group": "P6_3/mmc", "lattice_lengths_A": [4.334, 4.334, 5.586], "face": "(10-10)", "cells_in_the_ending": 1, "outer_planes_before_relaxing": "Sn, Au₂ at 1.3 Å, Sn at 2.5 Å", "on_the_relaxed_bare_face": "each element's outermost atom lies at a depth of 0.0 Å for Sn and 1.1 Å for Au", "note": "The lattice lengths are the unstrained crystal's, and the bare levels the strained film's.", "bare_work_function_eV": 4.39}, "fit": "2 cells of AuSn(10-10) on 4 of AlB₂(10-11), with [1-210] along [2-1-1-3], in 49.8 Å² and 104 atoms; the film is strained by +3.3% and −0.4% in the plane and −1.9% along its normal", "values": {"work_of_separation_J_per_m2": 1.4, "shortest_distance_across_A": 2.19, "contact_potential_eV": -0.06}, "standard_errors": {}, "definitions": {"work_of_separation_J_per_m2": "The energy to part the interface into two relaxed slabs, with the film still strained.", "shortest_distance_across_A": "The shortest distance between an atom of the substrate and one of the film.", "contact_potential_eV": "The film's work function less the substrate's, on the bare faces that join."}, "search": ["the learned potential PET-MAD, with D3's dispersion, relaxed 32 placings, and has a work of separation of 1.82 J/m² for this one", "AlB₂ ends, before relaxing and in one cell of its face, in B, Al at 0.3 Å, B at 0.7 Å, B at 2.0 Å", "AuSn ends, before relaxing and in one cell of its face, in Sn, Au₂ at 1.3 Å, Sn at 2.5 Å"], "other_endings": [], "bonding": "shortest distance across 2.19 Å (Au–B, the film's atom first); contacts within 1.17 times their covalent radii and 0.7 Å of both atoms' shortest: Au–B 2.0 per nm² at 2.19 Å, Sn–B 4.0 per nm² at 2.46–2.58 Å, Au–Al 6.0 per nm² at 2.60–2.62 Å, Sn–Al 2.0 per nm² at 3.03 Å", "structure": {"cell_A": [[1.494, 4.166, 0.0], [-10.459, 4.166, 0.0], [0.0, 0.0, 40.32]], "symbols": "B Al B B Al B B Al B B Al B B Al B B Al B B Al B B Al B B Al B B Al B B Al B B Al B B Al B B Al B B Al B B Al B B Al B B Al B B Al B B Al B B Al B B Al B B Al B B Al B Sn Au Au Sn Sn Au Au Sn Sn Au Au Sn Sn Au Au Sn Sn Au Au Sn Sn Au Au Sn Sn Au Au Sn Sn Au Au Sn", "substrate_atoms": 72, "positions_from_the_learned_potential_A": [[-7.47, 6.14, 7.34], [-5.98, 4.47, 7.48], [-5.98, 6.75, 7.85], [-7.47, 3.67, 9.23], [-7.47, 6.06, 9.57], [-5.97, 4.22, 9.88], [-5.98, 5.32, 11.22], [-7.47, 3.51, 11.56], [-7.47, 5.86, 11.9], [-7.47, 6.93, 13.25], [-5.98, 5.12, 13.58], [-7.47, 3.3, 13.92], [-7.47, 4.4, 15.25], [-7.46, 6.75, 15.61], [-5.96, 4.93, 15.91], [-5.95, 5.99, 17.3], [-7.39, 4.16, 17.67], [-7.44, 6.57, 17.86], [-4.49, 6.14, 7.34], [-2.99, 4.47, 7.48], [-4.48, 2.59, 7.85], [-4.48, 3.67, 9.23], [-4.48, 6.06, 9.57], [-2.99, 4.22, 9.88], [-2.99, 5.32, 11.22], [-4.48, 3.51, 11.56], [-4.48, 5.86, 11.9], [-5.98, 2.77, 13.25], [-2.99, 5.12, 13.57], [-4.48, 3.31, 13.9], [-4.48, 4.4, 15.22], [-5.97, 2.57, 15.6], [-3.0, 4.95, 15.88], [-4.5, 1.86, 17.25], [-4.55, 4.14, 18.37], [-5.96, 2.44, 17.83], [-0.0, 1.98, 7.34], [-8.97, 4.47, 7.48], [-8.97, 6.75, 7.85], [-8.96, 7.84, 9.23], [-0.0, 1.89, 9.57], [-8.96, 4.22, 9.88], [-8.96, 5.32, 11.22], [-8.96, 7.67, 11.56], [0.0, 1.69, 11.9], [-0.0, 2.77, 13.25], [-8.97, 5.12, 13.58], [-8.96, 7.48, 13.92], [-0.0, 0.24, 15.26], [-0.01, 2.6, 15.6], [-8.96, 4.96, 15.91], [-8.95, 6.02, 17.29], [0.01, 0.06, 17.63], [-0.01, 2.38, 17.86], [-2.99, 1.98, 7.34], [-0.01, 4.47, 7.48], [-1.5, 2.59, 7.85], [-1.49, 3.67, 9.23], [-2.99, 1.89, 9.57], [0.0, 4.22, 9.88], [-1.49, 1.16, 11.22], [-1.49, 3.51, 11.56], [-2.99, 1.69, 11.9], [-2.99, 2.77, 13.25], [-1.5, 0.96, 13.58], [-1.49, 3.31, 13.91], [-1.5, 4.41, 15.24], [-3.02, 2.61, 15.6], [-1.51, 0.79, 15.91], [-1.52, 1.9, 17.24], [-1.58, 4.2, 17.6], [-3.02, 2.43, 17.86], [-0.25, 2.25, 32.98], [-0.81, 4.88, 31.89], [-8.65, 7.96, 31.89], [-8.09, 5.38, 30.86], [0.49, 4.32, 29.4], [-1.56, 2.76, 28.31], [-9.4, 5.88, 28.31], [-7.35, 7.45, 27.12], [-0.25, 2.24, 25.82], [-0.86, 4.85, 24.59], [-8.69, 7.96, 24.69], [-8.07, 5.34, 23.63], [-1.02, 0.45, 22.18], [-0.09, 3.63, 19.66], [-9.36, 6.02, 21.35], [-7.32, 7.45, 20.1], [-5.48, 4.34, 32.98], [-6.04, 6.96, 31.89], [-3.42, 5.88, 31.89], [-2.86, 3.29, 30.86], [-4.73, 6.41, 29.4], [-6.79, 4.84, 28.31], [-4.17, 3.8, 28.31], [-2.12, 5.36, 27.12], [-5.48, 4.32, 25.82], [-6.05, 6.92, 24.66], [-3.43, 5.94, 24.66], [-2.91, 3.32, 23.39], [-4.67, 6.57, 22.13], [-6.72, 4.87, 21.04], [-3.95, 4.18, 20.89], [-3.29, 1.62, 20.18]], "relaxed_positions_A": [[-7.47, 6.14, 7.34], [-5.98, 4.47, 7.48], [-5.98, 6.75, 7.85], [-7.47, 3.67, 9.23], [-7.47, 6.06, 9.57], [-5.97, 4.22, 9.88], [-5.98, 5.32, 11.22], [-7.47, 3.51, 11.56], [-7.47, 5.86, 11.9], [-7.47, 6.93, 13.25], [-5.97, 5.13, 13.61], [-7.47, 3.32, 13.92], [-7.47, 4.42, 15.26], [-7.45, 6.76, 15.64], [-5.97, 4.96, 15.93], [-5.95, 6.06, 17.3], [-7.32, 4.22, 17.76], [-7.45, 6.6, 17.91], [-4.49, 6.14, 7.34], [-2.99, 4.47, 7.48], [-4.48, 2.59, 7.85], [-4.48, 3.67, 9.23], [-4.48, 6.06, 9.57], [-2.99, 4.22, 9.88], [-2.99, 5.32, 11.22], [-4.48, 3.51, 11.56], [-4.48, 5.86, 11.9], [-5.98, 2.77, 13.25], [-2.99, 5.13, 13.6], [-4.48, 3.33, 13.89], [-4.48, 4.41, 15.25], [-5.95, 2.59, 15.65], [-2.99, 4.96, 15.91], [-4.49, 1.91, 17.25], [-4.5, 4.1, 18.51], [-5.96, 2.46, 17.87], [-0.0, 1.98, 7.34], [-8.97, 4.47, 7.48], [-8.97, 6.75, 7.85], [-8.96, 7.84, 9.23], [0.0, 1.89, 9.57], [-8.96, 4.22, 9.88], [-8.96, 5.32, 11.22], [-8.96, 7.67, 11.56], [0.0, 1.69, 11.9], [0.0, 2.77, 13.25], [-8.96, 5.13, 13.6], [-8.96, 7.48, 13.92], [0.0, 0.24, 15.27], [-0.01, 2.61, 15.65], [-8.95, 4.96, 15.93], [-8.95, 6.04, 17.31], [-0.01, 0.07, 17.7], [-0.0, 2.37, 17.91], [-2.99, 1.98, 7.34], [-0.01, 4.47, 7.48], [-1.5, 2.59, 7.85], [-1.49, 3.67, 9.23], [-2.99, 1.89, 9.57], [0.0, 4.22, 9.88], [-1.49, 1.16, 11.22], [-1.49, 3.51, 11.56], [-2.99, 1.69, 11.9], [-2.99, 2.77, 13.25], [-1.49, 0.96, 13.6], [-1.49, 3.32, 13.91], [-1.49, 4.41, 15.25], [-3.02, 2.63, 15.64], [-1.5, 0.79, 15.93], [-1.5, 1.9, 17.27], [-1.62, 4.22, 17.71], [-3.01, 2.45, 17.9], [-0.21, 2.3, 33.1], [-0.77, 4.92, 32.02], [-8.61, 8.01, 32.02], [-8.05, 5.42, 30.98], [0.53, 4.37, 29.53], [-1.52, 2.8, 28.44], [-9.37, 5.93, 28.44], [-7.31, 7.49, 27.25], [-0.22, 2.28, 25.94], [-0.8, 4.91, 24.72], [-8.64, 8.01, 24.82], [-8.0, 5.38, 23.74], [-1.06, 0.29, 22.3], [-0.08, 3.61, 19.71], [-9.43, 5.95, 21.47], [-7.43, 7.49, 20.21], [-5.44, 4.38, 33.1], [-6.0, 7.0, 32.02], [-3.38, 5.92, 32.02], [-2.83, 3.34, 30.98], [-4.7, 6.45, 29.53], [-6.75, 4.89, 28.44], [-4.14, 3.85, 28.44], [-2.08, 5.41, 27.25], [-5.45, 4.37, 25.94], [-5.99, 6.97, 24.77], [-3.4, 5.95, 24.76], [-2.84, 3.34, 23.52], [-4.69, 6.59, 22.22], [-6.77, 4.91, 21.08], [-4.03, 4.15, 21.07], [-3.36, 1.6, 20.31]], "largest_force_eV_per_A": 0.045}, "notes_on_the_results": {"warnings": ["The joined cell has rearranged, moving an atom of Au in AuSn by 2.1 Å, and another search could end elsewhere."]}, "run_times": ["structure search with the learned potential PET-MAD and D3 (104 atoms): 229 s on 16 vCPUs (AMD EPYC).", "r²SCAN+rVV10 relaxation of a slab in our DFT code, 3 runs (32 to 104 atoms): 52 to 234 s each on 16 vCPUs (Intel Xeon).", "r²SCAN+rVV10 single point of a slab in our DFT code, 3 runs (32 to 104 atoms): 49 to 324 s each on 16 vCPUs (Intel Xeon)."]}